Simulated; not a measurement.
{"material": "amorphous Be₀.₆La₀.₄O₁.₀₃N₀.₁₁ on GaN", "family": "amorphous insulators on GaN and silicon carbide", "design": {"channel": "GaN", "host": "Be", "guest": "La", "share": 0.4, "nitrogen": 0.1}, "what": "one periodic stack of amorphous Be₀.₆La₀.₄O₁.₀₃N₀.₁₁ and GaN(0001), with two interfaces", "formula": "Be35Ga120La23H18N127O68", "method": "Quenched from the melt with the learned potential PET-MAD, and partly relaxed in r²SCAN with the channel's inner planes held. The barriers use this stack's line-up, HSE06 edges for the channel, and dielectric-dependent PBE0 edges for the vibrating glass. The channel is two mirrored halves, whose backs are capped with hydrogen and face each other across a gap.", "check_against_measurements": {"summary": "Barriers for holes were compared with 18 photoemission values from three groups, mostly of simple oxides on GaN. A change of insulator within one group's values was 0.63 eV off, against 1.03 eV for predicting no change, but among the metal oxides alone it was hardly better than predicting no change. Barriers for electrons failed the same check (1.6 eV off, no better than no change), and oxynitrides, the interface's own dipole and the other properties are unchecked.", "properties": {"barrier for holes": {"bar": "missed, with an error in a change of 0.63 eV, where 0.5 was allowed and predicting no change gives 1.03", "least_change_taken_as_resolved": "0.65 eV"}}, "failed": {"barrier for electrons": "an error in a change of 1.63 eV, against a bar of 0.50 and 1.60 for predicting no change"}}, "known_limit": "Against 12 measured cases on GaN and SiC, ten of this method's conduction edges were within about 0.8 eV, as often high as low. MgO's was about 3 eV too low, and that of an oxide of Al and Ti 1.5 eV too high. So a change in the barrier for electrons between insulators was no better than predicting none.", "caveats": ["By our own rule, a cell is partly crystallised if its cations' strongest Bragg peak is over half a perfect crystal's. Glassy ones have 0.15 to 0.4 of it, and some lie between.", "The hybrid's gaps of these glasses can miss those of real films by about 2 eV either way. Silica's is 9.9 eV against a measured 8.9 (Afanas'ev and Stesmans, 2000), and MgO's barriers on GaN are 2.3 eV for holes and 0.1 for electrons, against a measured 1.2 and 2.8 (Supardan and colleagues, 2019)."], "quench_ps": 14.1, "partly_crystallised": false, "strongest_bragg_peak_of_the_cations": 0.202, "barriers_ev": {"electrons": 1.737, "holes": 0.256}, "r2scan_gap_at_one_k_point_ev": 1.884, "largest_force_left_ev_angstrom": 0.159, "structure_from_learned_potential": {"lattice_angstrom": [[9.567, 5.524, 0.0], [-9.567, 5.524, 0.0], [0.0, 0.0, 46.366]], "sites_fractional": [["Ga", 0.0062, 0.5051, 0.6072], ["Ga", 0.1629, 0.8249, 0.6016], ["Ga", 0.002, 0.9945, 0.6044], ["Ga", 0.1589, 0.3265, 0.606], ["Ga", 0.3379, 0.6648, 0.6038], ["Ga", 0.3291, 0.1604, 0.6028], ["Ga", 0.4898, 0.4919, 0.6047], ["Ga", 0.6726, 0.8355, 0.6069], ["Ga", 0.5029, 0.9985, 0.6038], ["Ga", 0.6765, 0.3307, 0.6052], ["Ga", 0.8203, 0.6589, 0.608], ["Ga", 0.8323, 0.163, 0.6025], ["N", 0.1708, 0.6635, 0.59], ["N", 0.3321, 0.996, 0.5902], ["N", 0.1661, 0.1646, 0.5908], ["N", 0.3258, 0.4927, 0.5906], ["N", 0.5056, 0.8333, 0.5916], ["N", 0.5029, 0.3285, 0.5934], ["N", 0.6576, 0.661, 0.5922], ["N", 0.8378, 0.9979, 0.5907], ["N", 0.6654, 0.1635, 0.5898], ["N", 0.8369, 0.502, 0.5927], ["N", 0.9927, 0.8227, 0.5917], ["N", 0.9984, 0.3352, 0.5918], ["Ga", 0.1669, 0.6652, 0.5485], ["Ga", 0.3336, 0.9995, 0.5483], ["Ga", 0.1661, 0.1668, 0.5487], ["Ga", 0.3321, 0.4989, 0.5489], ["Ga", 0.5013, 0.8332, 0.5492], ["Ga", 0.5012, 0.3332, 0.5495], ["Ga", 0.6659, 0.6664, 0.5497], ["Ga", 0.8335, 0.9991, 0.5489], ["Ga", 0.6663, 0.1665, 0.5483], ["Ga", 0.8348, 0.5013, 0.5499], ["Ga", 0.9981, 0.8314, 0.5492], ["Ga", 0.0005, 0.3347, 0.5494], ["N", 0.0, 0.5, 0.5353], ["N", 0.1667, 0.8333, 0.5353], ["N", 0.0, 0.0, 0.5353], ["N", 0.1667, 0.3333, 0.5353], ["N", 0.3333, 0.6667, 0.5353], ["N", 0.3333, 0.1667, 0.5353], ["N", 0.5, 0.5, 0.5353], ["N", 0.6667, 0.8333, 0.5353], ["N", 0.5, 0.0, 0.5353], ["N", 0.6667, 0.3333, 0.5353], ["N", 0.8333, 0.6667, 0.5353], ["N", 0.8333, 0.1667, 0.5353], ["Ga", 0.0, 0.5, 0.4931], ["Ga", 0.1667, 0.8333, 0.4931], ["Ga", 0.0, 0.0, 0.4931], ["Ga", 0.1667, 0.3333, 0.4931], ["Ga", 0.3333, 0.6667, 0.4931], ["Ga", 0.3333, 0.1667, 0.4931], ["Ga", 0.5, 0.5, 0.4931], ["Ga", 0.6667, 0.8333, 0.4931], ["Ga", 0.5, 0.0, 0.4931], ["Ga", 0.6667, 0.3333, 0.4931], ["Ga", 0.8333, 0.6667, 0.4931], ["Ga", 0.8333, 0.1667, 0.4931], ["N", 0.1667, 0.6667, 0.4793], ["N", 0.3333, 1.0, 0.4793], ["N", 0.1667, 0.1667, 0.4793], ["N", 0.3333, 0.5, 0.4793], ["N", 0.5, 0.8333, 0.4793], ["N", 0.5, 0.3333, 0.4793], ["N", 0.6667, 0.6667, 0.4793], ["N", 0.8333, 1.0, 0.4793], ["N", 0.6667, 0.1667, 0.4793], ["N", 0.8333, 0.5, 0.4793], ["N", 0.0, 0.8333, 0.4793], ["N", 1.0, 0.3333, 0.4793], ["Ga", 0.1667, 0.6667, 0.4371], ["Ga", 0.3333, 1.0, 0.4371], ["Ga", 0.1667, 0.1667, 0.4371], ["Ga", 0.3333, 0.5, 0.4371], ["Ga", 0.5, 0.8333, 0.4371], ["Ga", 0.5, 0.3333, 0.4371], ["Ga", 0.6667, 0.6667, 0.4371], ["Ga", 0.8333, 1.0, 0.4371], ["Ga", 0.6667, 0.1667, 0.4371], ["Ga", 0.8333, 0.5, 0.4371], ["Ga", 0.0, 0.8333, 0.4371], ["Ga", 1.0, 0.3333, 0.4371], ["N", 0.0, 0.5, 0.4233], ["N", 0.1667, 0.8333, 0.4233], ["N", 0.0, 0.0, 0.4233], ["N", 0.1667, 0.3333, 0.4233], ["N", 0.3333, 0.6667, 0.4233], ["N", 0.3333, 0.1667, 0.4233], ["N", 0.5, 0.5, 0.4233], ["N", 0.6667, 0.8333, 0.4233], ["N", 0.5, 0.0, 0.4233], ["N", 0.6667, 0.3333, 0.4233], ["N", 0.8333, 0.6667, 0.4233], ["N", 0.8333, 0.1667, 0.4233], ["Ga", 0.0, 0.5, 0.3811], ["Ga", 0.1667, 0.8333, 0.3811], ["Ga", 0.0, 0.0, 0.3811], ["Ga", 0.1667, 0.3333, 0.3811], ["Ga", 0.3333, 0.6667, 0.3811], ["Ga", 0.3333, 0.1667, 0.3811], ["Ga", 0.5, 0.5, 0.3811], ["Ga", 0.6667, 0.8333, 0.3811], ["Ga", 0.5, 0.0, 0.3811], ["Ga", 0.6667, 0.3333, 0.3811], ["Ga", 0.8333, 0.6667, 0.3811], ["Ga", 0.8333, 0.1667, 0.3811], ["N", 0.1667, 0.6667, 0.3673], ["N", 0.3333, 1.0, 0.3673], ["N", 0.1667, 0.1667, 0.3673], ["N", 0.3333, 0.5, 0.3673], ["N", 0.5, 0.8333, 0.3673], ["N", 0.5, 0.3333, 0.3673], ["N", 0.6667, 0.6667, 0.3673], ["N", 0.8333, 1.0, 0.3673], ["N", 0.6667, 0.1667, 0.3673], ["N", 0.8333, 0.5, 0.3673], ["N", 0.0, 0.8333, 0.3673], ["N", 1.0, 0.3333, 0.3673], ["H", 0.3333, 1.0, 0.3453], ["H", 0.1667, 0.1667, 0.3453], ["H", 0.3333, 0.5, 0.3453], ["H", 0.5, 0.8333, 0.3453], ["H", 0.6667, 0.6667, 0.3453], ["H", 0.6667, 0.1667, 0.3453], ["H", 0.8333, 0.5, 0.3453], ["H", 0.0, 0.8333, 0.3453], ["H", 1.0, 0.3333, 0.3453], ["Ga", 0.0004, 0.5026, 0.0007], ["Ga", 0.1664, 0.8348, 0.9998], ["Ga", 0.9995, 0.0033, 0.9979], ["Ga", 0.1637, 0.3348, 0.0001], ["Ga", 0.3423, 0.6686, 0.9992], ["Ga", 0.3364, 0.1635, 1.0], ["Ga", 0.4963, 0.4935, 0.0019], ["Ga", 0.6741, 0.8342, 0.002], ["Ga", 0.4984, 0.9995, 0.0043], ["Ga", 0.6661, 0.3302, 0.9989], ["Ga", 0.8207, 0.657, 0.9986], ["Ga", 0.8309, 0.1687, 0.9985], ["N", 0.1719, 0.6695, 0.0122], ["N", 0.328, 0.9972, 0.0153], ["N", 0.1697, 0.1681, 0.0122], ["N", 0.3307, 0.4979, 0.0141], ["N", 0.505, 0.8338, 0.0147], ["N", 0.4987, 0.3286, 0.0145], ["N", 0.6623, 0.662, 0.0148], ["N", 0.8381, 0.0066, 0.014], ["N", 0.6681, 0.167, 0.0149], ["N", 0.8326, 0.4998, 0.0135], ["N", 0.9927, 0.83, 0.0112], ["N", 0.9982, 0.3346, 0.0142], ["Ga", 0.1679, 0.6672, 0.0554], ["Ga", 0.3322, 0.9999, 0.0569], ["Ga", 0.1673, 0.1669, 0.0553], ["Ga", 0.3327, 0.4997, 0.0561], ["Ga", 0.5006, 0.8328, 0.0565], ["Ga", 0.5, 0.3321, 0.0562], ["Ga", 0.6666, 0.666, 0.0565], ["Ga", 0.8348, 0.0021, 0.0558], ["Ga", 0.6683, 0.1678, 0.0563], ["Ga", 0.8328, 0.4998, 0.0557], ["Ga", 0.9984, 0.833, 0.0548], ["Ga", 0.9993, 0.333, 0.056], ["N", 0.0, 0.5, 0.0698], ["N", 0.1667, 0.8333, 0.0698], ["N", 0.0, 0.0, 0.0698], ["N", 0.1667, 0.3333, 0.0698], ["N", 0.3333, 0.6667, 0.0698], ["N", 0.3333, 0.1667, 0.0698], ["N", 0.5, 0.5, 0.0698], ["N", 0.6667, 0.8333, 0.0698], ["N", 0.5, 0.0, 0.0698], ["N", 0.6667, 0.3333, 0.0698], ["N", 0.8333, 0.6667, 0.0698], ["N", 0.8333, 0.1667, 0.0698], ["Ga", 0.0, 0.5, 0.112], ["Ga", 0.1667, 0.8333, 0.112], ["Ga", 0.0, 0.0, 0.112], ["Ga", 0.1667, 0.3333, 0.112], ["Ga", 0.3333, 0.6667, 0.112], ["Ga", 0.3333, 0.1667, 0.112], ["Ga", 0.5, 0.5, 0.112], ["Ga", 0.6667, 0.8333, 0.112], ["Ga", 0.5, 0.0, 0.112], ["Ga", 0.6667, 0.3333, 0.112], ["Ga", 0.8333, 0.6667, 0.112], ["Ga", 0.8333, 0.1667, 0.112], ["N", 0.1667, 0.6667, 0.1258], ["N", 0.3333, 1.0, 0.1258], ["N", 0.1667, 0.1667, 0.1258], ["N", 0.3333, 0.5, 0.1258], ["N", 0.5, 0.8333, 0.1258], ["N", 0.5, 0.3333, 0.1258], ["N", 0.6667, 0.6667, 0.1258], ["N", 0.8333, 1.0, 0.1258], ["N", 0.6667, 0.1667, 0.1258], ["N", 0.8333, 0.5, 0.1258], ["N", 0.0, 0.8333, 0.1258], ["N", 1.0, 0.3333, 0.1258], ["Ga", 0.1667, 0.6667, 0.168], ["Ga", 0.3333, 1.0, 0.168], ["Ga", 0.1667, 0.1667, 0.168], ["Ga", 0.3333, 0.5, 0.168], ["Ga", 0.5, 0.8333, 0.168], ["Ga", 0.5, 0.3333, 0.168], ["Ga", 0.6667, 0.6667, 0.168], ["Ga", 0.8333, 1.0, 0.168], ["Ga", 0.6667, 0.1667, 0.168], ["Ga", 0.8333, 0.5, 0.168], ["Ga", 0.0, 0.8333, 0.168], ["Ga", 1.0, 0.3333, 0.168], ["N", 0.0, 0.5, 0.1818], ["N", 0.1667, 0.8333, 0.1818], ["N", 0.0, 0.0, 0.1818], ["N", 0.1667, 0.3333, 0.1818], ["N", 0.3333, 0.6667, 0.1818], ["N", 0.3333, 0.1667, 0.1818], ["N", 0.5, 0.5, 0.1818], ["N", 0.6667, 0.8333, 0.1818], ["N", 0.5, 0.0, 0.1818], ["N", 0.6667, 0.3333, 0.1818], ["N", 0.8333, 0.6667, 0.1818], ["N", 0.8333, 0.1667, 0.1818], ["Ga", 0.0, 0.5, 0.2241], ["Ga", 0.1667, 0.8333, 0.2241], ["Ga", 0.0, 0.0, 0.2241], ["Ga", 0.1667, 0.3333, 0.2241], ["Ga", 0.3333, 0.6667, 0.2241], ["Ga", 0.3333, 0.1667, 0.2241], ["Ga", 0.5, 0.5, 0.2241], ["Ga", 0.6667, 0.8333, 0.2241], ["Ga", 0.5, 0.0, 0.2241], ["Ga", 0.6667, 0.3333, 0.2241], ["Ga", 0.8333, 0.6667, 0.2241], ["Ga", 0.8333, 0.1667, 0.2241], ["N", 0.1667, 0.6667, 0.2379], ["N", 0.3333, 1.0, 0.2379], ["N", 0.1667, 0.1667, 0.2379], ["N", 0.3333, 0.5, 0.2379], ["N", 0.5, 0.8333, 0.2379], ["N", 0.5, 0.3333, 0.2379], ["N", 0.6667, 0.6667, 0.2379], ["N", 0.8333, 1.0, 0.2379], ["N", 0.6667, 0.1667, 0.2379], ["N", 0.8333, 0.5, 0.2379], ["N", 0.0, 0.8333, 0.2379], ["N", 1.0, 0.3333, 0.2379], ["H", 0.3333, 1.0, 0.2599], ["H", 0.1667, 0.1667, 0.2599], ["H", 0.3333, 0.5, 0.2599], ["H", 0.5, 0.8333, 0.2599], ["H", 0.6667, 0.6667, 0.2599], ["H", 0.6667, 0.1667, 0.2599], ["H", 0.8333, 0.5, 0.2599], ["H", 0.0, 0.8333, 0.2599], ["H", 1.0, 0.3333, 0.2599], ["O", 0.9555, 0.0883, 0.9123], ["Be", 0.2782, 0.3746, 0.6601], ["O", 0.0147, 0.4013, 0.8623], ["O", 0.5743, 0.1419, 0.6974], ["O", 0.8803, 0.7066, 0.8029], ["O", 0.8951, 0.8243, 0.9232], ["N", 0.587, 0.7362, 0.8077], ["Be", 0.6177, 0.4465, 0.9477], ["Be", 0.4177, 0.6561, 0.8071], ["O", 0.7199, 0.8452, 0.9635], ["Be", 0.4596, 0.5701, 0.704], ["Be", 0.8814, 0.3308, 0.8817], ["La", 0.2556, 0.2679, 0.929], ["O", 0.234, 0.1094, 0.7442], ["O", 0.1829, 0.0532, 0.8542], ["Be", 0.8602, 0.8095, 0.7814], ["Be", 0.7531, 0.7473, 0.9436], ["La", 0.3424, 0.8924, 0.8151], ["O", 0.7931, 0.7682, 0.7506], ["O", 0.65, 0.461, 0.7837], ["Be", 0.5844, 0.7603, 0.884], ["O", 0.1685, 0.0073, 0.914], ["Be", 0.0029, 0.9805, 0.9257], ["La", 0.1891, 0.7093, 0.7405], ["O", 0.9327, 0.5401, 0.7773], ["La", 0.1094, 0.455, 0.7974], ["Be", 0.9206, 0.4488, 0.7462], ["La", 0.5697, 0.8947, 0.9369], ["O", 0.9805, 0.1242, 0.8539], ["O", 0.4742, 0.0011, 0.6435], ["La", 0.516, 0.2952, 0.6708], ["O", 0.4544, 0.7954, 0.8892], ["O", 0.7807, 0.6487, 0.6473], ["La", 0.9973, 0.6678, 0.9313], ["La", 0.1592, 0.0691, 0.7957], ["La", 0.0827, 0.4457, 0.6896], ["Be", 0.7252, 0.4923, 0.896], ["N", 0.8476, 0.1966, 0.9562], ["Be", 0.0292, 0.7056, 0.7937], ["O", 0.0204, 0.051, 0.9585], ["O", 0.3428, 0.7079, 0.7858], ["O", 0.4283, 0.4532, 0.6434], ["Be", 0.9282, 0.1139, 0.9442], ["Be", 0.1605, 0.0374, 0.6601], ["O", 0.3352, 0.9547, 0.8777], ["La", 0.4861, 0.8741, 0.6845], ["Be", 0.7973, 0.8416, 0.7217], ["O", 0.8054, 0.1711, 0.8754], ["La", 0.7497, 0.969, 0.8251], ["O", 0.4952, 0.3313, 0.718], ["Be", 0.3178, 0.8118, 0.888], ["O", 0.1161, 0.6755, 0.8196], ["O", 0.1372, 0.2989, 0.6458], ["La", 0.893, 0.0521, 0.6741], ["O", 0.1458, 0.2615, 0.7813], ["O", 0.1586, 0.8481, 0.9594], ["N", 0.641, 0.3108, 0.9589], ["O", 0.9343, 0.5724, 0.7184], ["La", 0.6858, 0.2419, 0.7967], ["Be", 0.13, 0.1561, 0.8634], ["O", 0.3306, 0.5174, 0.8237], ["O", 0.5861, 0.4419, 0.9117], ["Be", 0.1386, 0.071, 0.7172], ["O", 0.806, 0.6435, 0.8834], ["O", 0.1661, 0.6854, 0.8921], ["O", 0.4839, 0.4708, 0.9619], ["O", 0.402, 0.6779, 0.9614], ["Be", 0.776, 0.2472, 0.6587], ["O", 0.5236, 0.6039, 0.8711], ["N", 0.2271, 0.7123, 0.6905], ["O", 0.8255, 0.7979, 0.6925], ["Be", 0.7255, 0.2327, 0.7121], ["La", 0.572, 0.8076, 0.7585], ["N", 0.7565, 0.2918, 0.745], ["La", 0.5771, 0.1536, 0.8755], ["O", 0.3448, 0.6642, 0.6442], ["Be", 0.3279, 0.9788, 0.644], ["O", 0.4837, 0.003, 0.9653], ["Be", 0.222, 0.0006, 0.8814], ["O", 0.6377, 0.7076, 0.9164], ["Be", 0.2271, 0.9903, 0.9444], ["Be", 0.7122, 0.7368, 0.665], ["O", 0.8971, 0.2464, 0.8146], ["Be", 0.807, 0.5374, 0.7976], ["Be", 0.5321, 0.5521, 0.904], ["O", 0.5738, 0.0422, 0.8344], ["La", 0.904, 0.1525, 0.7543], ["La", 0.9885, 0.7285, 0.6776], ["O", 0.7496, 0.8855, 0.8777], ["O", 0.7529, 0.9552, 0.7207], ["La", 0.9628, 0.6023, 0.8556], ["O", 0.7079, 0.8578, 0.646], ["O", 0.4932, 0.5797, 0.7361], ["O", 0.8073, 0.4096, 0.8924], ["O", 0.1388, 0.3484, 0.9599], ["Be", 0.7224, 0.233, 0.9442], ["O", 0.3089, 0.1136, 0.6444], ["O", 0.0592, 0.1552, 0.7153], ["Be", 0.417, 0.5822, 0.6609], ["O", 0.812, 0.154, 0.6412], ["La", 0.4474, 0.1104, 0.7408], ["O", 0.6888, 0.0301, 0.7798], ["O", 0.5521, 0.672, 0.6802], ["O", 0.7048, 0.3253, 0.6451], ["O", 0.9193, 0.9657, 0.7893], ["Be", 0.9417, 0.2446, 0.8473], ["Be", 0.8727, 0.0625, 0.883], ["N", 0.3109, 0.4546, 0.6901], ["O", 0.7699, 0.6164, 0.9582], ["La", 0.2833, 0.353, 0.739], ["La", 0.5805, 0.5464, 0.8271], ["O", 0.025, 0.9857, 0.6437], ["O", 0.8409, 0.2617, 0.6894], ["O", 0.2253, 0.2913, 0.8802], ["O", 0.9999, 0.4935, 0.9598], ["O", 0.7693, 0.4489, 0.8286], ["O", 0.1514, 0.9909, 0.6914], ["O", 0.4179, 0.1038, 0.7921], ["O", 0.6022, 0.1277, 0.9217], ["O", 0.3764, 0.506, 0.9175], ["La", 0.2706, 0.5209, 0.8748], ["Be", 0.5048, 0.1472, 0.9522], ["La", 0.7036, 0.5228, 0.7379], ["Be", 0.4231, 0.5627, 0.9483], ["N", 0.0792, 0.4434, 0.7448], ["Be", 0.9983, 0.3517, 0.9567], ["Be", 0.2113, 0.6894, 0.6551], ["O", 0.1984, 0.8311, 0.6417], ["O", 0.1479, 0.8453, 0.779], ["Be", 0.7868, 0.7716, 0.8965], ["O", 0.4299, 0.8888, 0.7335], ["O", 0.0503, 0.5563, 0.646], ["O", 0.3438, 0.1332, 0.9578]]}, "structure_after_r2scan": {"lattice_angstrom": [[9.567, 5.524, 0.0], [-9.567, 5.524, 0.0], [0.0, 0.0, 46.366]], "sites_fractional": [["Ga", 0.0059, 0.5081, 0.6072], ["Ga", 0.1631, 0.8279, 0.6018], ["Ga", 0.002, 0.9963, 0.6047], ["Ga", 0.1584, 0.3284, 0.606], ["Ga", 0.337, 0.6671, 0.6039], ["Ga", 0.3298, 0.1636, 0.6029], ["Ga", 0.489, 0.495, 0.6046], ["Ga", 0.673, 0.8381, 0.607], ["Ga", 0.503, 1.0, 0.6039], ["Ga", 0.6754, 0.3323, 0.6055], ["Ga", 0.8198, 0.6607, 0.6081], ["Ga", 0.8319, 0.1658, 0.6029], ["N", 0.1708, 0.6666, 0.5899], ["N", 0.3325, 0.9987, 0.5901], ["N", 0.1661, 0.1664, 0.5908], ["N", 0.325, 0.495, 0.5905], ["N", 0.5055, 0.8349, 0.5915], ["N", 0.5027, 0.3316, 0.5932], ["N", 0.6578, 0.6633, 0.5921], ["N", 0.8384, 0.0011, 0.5908], ["N", 0.665, 0.1654, 0.5899], ["N", 0.836, 0.5035, 0.5926], ["N", 0.9925, 0.8247, 0.5917], ["N", 0.9982, 0.3376, 0.5918], ["Ga", 0.1669, 0.6657, 0.5486], ["Ga", 0.3337, 0.9998, 0.5484], ["Ga", 0.1661, 0.167, 0.5489], ["Ga", 0.3317, 0.4991, 0.5489], ["Ga", 0.5014, 0.8335, 0.5494], ["Ga", 0.5012, 0.3336, 0.5496], ["Ga", 0.6659, 0.6668, 0.5499], ["Ga", 0.8338, 0.9997, 0.5491], ["Ga", 0.6663, 0.1667, 0.5485], ["Ga", 0.8347, 0.5015, 0.5501], ["Ga", 0.9979, 0.8316, 0.5494], ["Ga", 0.0005, 0.335, 0.5496], ["N", 0.0, 0.5, 0.5353], ["N", 0.1667, 0.8333, 0.5353], ["N", 0.0, 0.0, 0.5353], ["N", 0.1667, 0.3333, 0.5353], ["N", 0.3333, 0.6667, 0.5353], ["N", 0.3333, 0.1667, 0.5353], ["N", 0.5, 0.5, 0.5353], ["N", 0.6667, 0.8333, 0.5353], ["N", 0.5, 0.0, 0.5353], ["N", 0.6667, 0.3333, 0.5353], ["N", 0.8333, 0.6667, 0.5353], ["N", 0.8333, 0.1667, 0.5353], ["Ga", 0.0, 0.5, 0.4931], ["Ga", 0.1667, 0.8333, 0.4931], ["Ga", 0.0, 0.0, 0.4931], ["Ga", 0.1667, 0.3333, 0.4931], ["Ga", 0.3333, 0.6667, 0.4931], ["Ga", 0.3333, 0.1667, 0.4931], ["Ga", 0.5, 0.5, 0.4931], ["Ga", 0.6667, 0.8333, 0.4931], ["Ga", 0.5, 0.0, 0.4931], ["Ga", 0.6667, 0.3333, 0.4931], ["Ga", 0.8333, 0.6667, 0.4931], ["Ga", 0.8333, 0.1667, 0.4931], ["N", 0.1667, 0.6667, 0.4793], ["N", 0.3333, 1.0, 0.4793], ["N", 0.1667, 0.1667, 0.4793], ["N", 0.3333, 0.5, 0.4793], ["N", 0.5, 0.8333, 0.4793], ["N", 0.5, 0.3333, 0.4793], ["N", 0.6667, 0.6667, 0.4793], ["N", 0.8333, 1.0, 0.4793], ["N", 0.6667, 0.1667, 0.4793], ["N", 0.8333, 0.5, 0.4793], ["N", 0.0, 0.8333, 0.4793], ["N", 1.0, 0.3333, 0.4793], ["Ga", 0.1667, 0.6667, 0.4371], ["Ga", 0.3333, 1.0, 0.4371], ["Ga", 0.1667, 0.1667, 0.4371], ["Ga", 0.3333, 0.5, 0.4371], ["Ga", 0.5, 0.8333, 0.4371], ["Ga", 0.5, 0.3333, 0.4371], ["Ga", 0.6667, 0.6667, 0.4371], ["Ga", 0.8333, 1.0, 0.4371], ["Ga", 0.6667, 0.1667, 0.4371], ["Ga", 0.8333, 0.5, 0.4371], ["Ga", 0.0, 0.8333, 0.4371], ["Ga", 1.0, 0.3333, 0.4371], ["N", 0.0, 0.5, 0.4233], ["N", 0.1667, 0.8333, 0.4233], ["N", 0.0, 0.0, 0.4233], ["N", 0.1667, 0.3333, 0.4233], ["N", 0.3333, 0.6667, 0.4233], ["N", 0.3333, 0.1667, 0.4233], ["N", 0.5, 0.5, 0.4233], ["N", 0.6667, 0.8333, 0.4233], ["N", 0.5, 0.0, 0.4233], ["N", 0.6667, 0.3333, 0.4233], ["N", 0.8333, 0.6667, 0.4233], ["N", 0.8333, 0.1667, 0.4233], ["Ga", 0.0, 0.5, 0.3811], ["Ga", 0.1667, 0.8333, 0.3811], ["Ga", 0.0, 0.0, 0.3811], ["Ga", 0.1667, 0.3333, 0.3811], ["Ga", 0.3333, 0.6667, 0.3811], ["Ga", 0.3333, 0.1667, 0.3811], ["Ga", 0.5, 0.5, 0.3811], ["Ga", 0.6667, 0.8333, 0.3811], ["Ga", 0.5, 0.0, 0.3811], ["Ga", 0.6667, 0.3333, 0.3811], ["Ga", 0.8333, 0.6667, 0.3811], ["Ga", 0.8333, 0.1667, 0.3811], ["N", 0.1667, 0.6667, 0.3673], ["N", 0.3333, 1.0, 0.3673], ["N", 0.1667, 0.1667, 0.3673], ["N", 0.3333, 0.5, 0.3673], ["N", 0.5, 0.8333, 0.3673], ["N", 0.5, 0.3333, 0.3673], ["N", 0.6667, 0.6667, 0.3673], ["N", 0.8333, 1.0, 0.3673], ["N", 0.6667, 0.1667, 0.3673], ["N", 0.8333, 0.5, 0.3673], ["N", 0.0, 0.8333, 0.3673], ["N", 1.0, 0.3333, 0.3673], ["H", 0.3333, 1.0, 0.3453], ["H", 0.1667, 0.1667, 0.3453], ["H", 0.3333, 0.5, 0.3453], ["H", 0.5, 0.8333, 0.3453], ["H", 0.6667, 0.6667, 0.3453], ["H", 0.6667, 0.1667, 0.3453], ["H", 0.8333, 0.5, 0.3453], ["H", 0.0, 0.8333, 0.3453], ["H", 1.0, 0.3333, 0.3453], ["Ga", 0.0018, 0.5038, 0.0012], ["Ga", 0.168, 0.8373, 0.9998], ["Ga", 0.0002, 0.0044, 0.9977], ["Ga", 0.1646, 0.3357, 0.0004], ["Ga", 0.3443, 0.6703, 0.9992], ["Ga", 0.3377, 0.1649, 0.9996], ["Ga", 0.4977, 0.4949, 0.0018], ["Ga", 0.6761, 0.8358, 0.0016], ["Ga", 0.4995, 0.0003, 0.004], ["Ga", 0.6669, 0.3321, 0.9987], ["Ga", 0.8226, 0.6595, 0.9986], ["Ga", 0.8309, 0.1691, 0.9989], ["N", 0.1738, 0.6716, 0.0123], ["N", 0.3297, 0.9992, 0.0153], ["N", 0.1708, 0.1689, 0.0123], ["N", 0.3321, 0.4992, 0.0141], ["N", 0.5071, 0.8356, 0.0147], ["N", 0.4994, 0.3298, 0.0145], ["N", 0.6635, 0.6635, 0.0147], ["N", 0.8397, 0.0078, 0.0142], ["N", 0.6685, 0.1686, 0.015], ["N", 0.8339, 0.5014, 0.0136], ["N", 0.9944, 0.8319, 0.0115], ["N", 0.9991, 0.3355, 0.0145], ["Ga", 0.1682, 0.6677, 0.0554], ["Ga", 0.3323, 0.0002, 0.0567], ["Ga", 0.1674, 0.1669, 0.0552], ["Ga", 0.3329, 0.4998, 0.056], ["Ga", 0.5011, 0.8332, 0.0564], ["Ga", 0.5, 0.3322, 0.0561], ["Ga", 0.6666, 0.6662, 0.0564], ["Ga", 0.8349, 0.0021, 0.0558], ["Ga", 0.6682, 0.168, 0.0563], ["Ga", 0.8328, 0.5, 0.0557], ["Ga", 0.9983, 0.8332, 0.0548], ["Ga", 0.9993, 0.333, 0.0561], ["N", 0.0, 0.5, 0.0698], ["N", 0.1667, 0.8333, 0.0698], ["N", 0.0, 0.0, 0.0698], ["N", 0.1667, 0.3333, 0.0698], ["N", 0.3333, 0.6667, 0.0698], ["N", 0.3333, 0.1667, 0.0698], ["N", 0.5, 0.5, 0.0698], ["N", 0.6667, 0.8333, 0.0698], ["N", 0.5, 0.0, 0.0698], ["N", 0.6667, 0.3333, 0.0698], ["N", 0.8333, 0.6667, 0.0698], ["N", 0.8333, 0.1667, 0.0698], ["Ga", 0.0, 0.5, 0.112], ["Ga", 0.1667, 0.8333, 0.112], ["Ga", 0.0, 0.0, 0.112], ["Ga", 0.1667, 0.3333, 0.112], ["Ga", 0.3333, 0.6667, 0.112], ["Ga", 0.3333, 0.1667, 0.112], ["Ga", 0.5, 0.5, 0.112], ["Ga", 0.6667, 0.8333, 0.112], ["Ga", 0.5, 0.0, 0.112], ["Ga", 0.6667, 0.3333, 0.112], ["Ga", 0.8333, 0.6667, 0.112], ["Ga", 0.8333, 0.1667, 0.112], ["N", 0.1667, 0.6667, 0.1258], ["N", 0.3333, 1.0, 0.1258], ["N", 0.1667, 0.1667, 0.1258], ["N", 0.3333, 0.5, 0.1258], ["N", 0.5, 0.8333, 0.1258], ["N", 0.5, 0.3333, 0.1258], ["N", 0.6667, 0.6667, 0.1258], ["N", 0.8333, 1.0, 0.1258], ["N", 0.6667, 0.1667, 0.1258], ["N", 0.8333, 0.5, 0.1258], ["N", 0.0, 0.8333, 0.1258], ["N", 1.0, 0.3333, 0.1258], ["Ga", 0.1667, 0.6667, 0.168], ["Ga", 0.3333, 1.0, 0.168], ["Ga", 0.1667, 0.1667, 0.168], ["Ga", 0.3333, 0.5, 0.168], ["Ga", 0.5, 0.8333, 0.168], ["Ga", 0.5, 0.3333, 0.168], ["Ga", 0.6667, 0.6667, 0.168], ["Ga", 0.8333, 1.0, 0.168], ["Ga", 0.6667, 0.1667, 0.168], ["Ga", 0.8333, 0.5, 0.168], ["Ga", 0.0, 0.8333, 0.168], ["Ga", 1.0, 0.3333, 0.168], ["N", 0.0, 0.5, 0.1818], ["N", 0.1667, 0.8333, 0.1818], ["N", 0.0, 0.0, 0.1818], ["N", 0.1667, 0.3333, 0.1818], ["N", 0.3333, 0.6667, 0.1818], ["N", 0.3333, 0.1667, 0.1818], ["N", 0.5, 0.5, 0.1818], ["N", 0.6667, 0.8333, 0.1818], ["N", 0.5, 0.0, 0.1818], ["N", 0.6667, 0.3333, 0.1818], ["N", 0.8333, 0.6667, 0.1818], ["N", 0.8333, 0.1667, 0.1818], ["Ga", 0.0, 0.5, 0.2241], ["Ga", 0.1667, 0.8333, 0.2241], ["Ga", 0.0, 0.0, 0.2241], ["Ga", 0.1667, 0.3333, 0.2241], ["Ga", 0.3333, 0.6667, 0.2241], ["Ga", 0.3333, 0.1667, 0.2241], ["Ga", 0.5, 0.5, 0.2241], ["Ga", 0.6667, 0.8333, 0.2241], ["Ga", 0.5, 0.0, 0.2241], ["Ga", 0.6667, 0.3333, 0.2241], ["Ga", 0.8333, 0.6667, 0.2241], ["Ga", 0.8333, 0.1667, 0.2241], ["N", 0.1667, 0.6667, 0.2379], ["N", 0.3333, 1.0, 0.2379], ["N", 0.1667, 0.1667, 0.2379], ["N", 0.3333, 0.5, 0.2379], ["N", 0.5, 0.8333, 0.2379], ["N", 0.5, 0.3333, 0.2379], ["N", 0.6667, 0.6667, 0.2379], ["N", 0.8333, 1.0, 0.2379], ["N", 0.6667, 0.1667, 0.2379], ["N", 0.8333, 0.5, 0.2379], ["N", 0.0, 0.8333, 0.2379], ["N", 1.0, 0.3333, 0.2379], ["H", 0.3333, 1.0, 0.2599], ["H", 0.1667, 0.1667, 0.2599], ["H", 0.3333, 0.5, 0.2599], ["H", 0.5, 0.8333, 0.2599], ["H", 0.6667, 0.6667, 0.2599], ["H", 0.6667, 0.1667, 0.2599], ["H", 0.8333, 0.5, 0.2599], ["H", 0.0, 0.8333, 0.2599], ["H", 1.0, 0.3333, 0.2599], ["O", 0.947, 0.0874, 0.9126], ["Be", 0.2757, 0.3821, 0.6601], ["O", 0.0142, 0.4212, 0.8616], ["O", 0.5718, 0.1562, 0.6974], ["O", 0.8843, 0.7303, 0.8033], ["O", 0.8933, 0.8227, 0.9202], ["N", 0.5839, 0.7589, 0.8097], ["Be", 0.6144, 0.4446, 0.9467], ["Be", 0.4138, 0.6704, 0.8082], ["O", 0.7281, 0.8527, 0.9634], ["Be", 0.4606, 0.5799, 0.7038], ["Be", 0.884, 0.3577, 0.8817], ["La", 0.2553, 0.273, 0.9288], ["O", 0.2317, 0.1336, 0.7447], ["O", 0.1669, 0.0576, 0.8544], ["Be", 0.8633, 0.8306, 0.7809], ["Be", 0.7566, 0.75, 0.9434], ["La", 0.348, 0.9093, 0.8129], ["O", 0.7923, 0.7839, 0.7509], ["O", 0.6566, 0.4838, 0.7852], ["Be", 0.5699, 0.7789, 0.879], ["O", 0.1657, 0.0135, 0.9139], ["Be", 0.9995, 0.9802, 0.9245], ["La", 0.1865, 0.7216, 0.7407], ["O", 0.9389, 0.5673, 0.776], ["La", 0.1035, 0.4727, 0.7991], ["Be", 0.9204, 0.4657, 0.745], ["La", 0.5742, 0.8962, 0.9361], ["O", 0.9722, 0.1385, 0.855], ["O", 0.4747, 0.0022, 0.6434], ["La", 0.5164, 0.3133, 0.6711], ["O", 0.4491, 0.8108, 0.8881], ["O", 0.7816, 0.6548, 0.6473], ["La", 0.9986, 0.6649, 0.9324], ["La", 0.1594, 0.0905, 0.7956], ["La", 0.0783, 0.4534, 0.6894], ["Be", 0.7226, 0.51, 0.8938], ["N", 0.8454, 0.1953, 0.9568], ["Be", 0.0337, 0.7313, 0.7934], ["O", 0.019, 0.0483, 0.9582], ["O", 0.3396, 0.7163, 0.7847], ["O", 0.4254, 0.4589, 0.6431], ["Be", 0.9245, 0.1104, 0.9448], ["Be", 0.1647, 0.0501, 0.66], ["O", 0.3306, 0.9681, 0.8766], ["La", 0.4838, 0.8807, 0.6854], ["Be", 0.7937, 0.8523, 0.7216], ["O", 0.8062, 0.1958, 0.8769], ["La", 0.7524, 0.9947, 0.8242], ["O", 0.4966, 0.3505, 0.7177], ["Be", 0.3142, 0.8273, 0.8874], ["O", 0.1177, 0.7019, 0.8195], ["O", 0.1356, 0.3002, 0.6457], ["La", 0.8948, 0.0595, 0.6741], ["O", 0.1482, 0.2863, 0.783], ["O", 0.159, 0.8521, 0.9595], ["N", 0.6408, 0.3125, 0.9588], ["O", 0.9322, 0.5844, 0.7172], ["La", 0.6825, 0.2632, 0.7968], ["Be", 0.1191, 0.1631, 0.864], ["O", 0.3146, 0.5441, 0.8265], ["O", 0.586, 0.4496, 0.9108], ["Be", 0.1396, 0.0938, 0.7173], ["O", 0.7764, 0.651, 0.8766], ["O", 0.1647, 0.7011, 0.8932], ["O", 0.4862, 0.4721, 0.9619], ["O", 0.4077, 0.682, 0.9618], ["Be", 0.7692, 0.2484, 0.6595], ["O", 0.5162, 0.6194, 0.8716], ["N", 0.2265, 0.7223, 0.6904], ["O", 0.8238, 0.8048, 0.6929], ["Be", 0.7219, 0.2472, 0.7123], ["La", 0.5705, 0.8222, 0.759], ["N", 0.7542, 0.3124, 0.7449], ["La", 0.5722, 0.1638, 0.8762], ["O", 0.3421, 0.6689, 0.6441], ["Be", 0.3307, 0.9856, 0.6438], ["O", 0.4867, 0.0042, 0.9652], ["Be", 0.2151, 0.0095, 0.8809], ["O", 0.6372, 0.7093, 0.9185], ["Be", 0.224, 0.9942, 0.9441], ["Be", 0.713, 0.7442, 0.6651], ["O", 0.8917, 0.2605, 0.8152], ["Be", 0.8162, 0.5596, 0.7975], ["Be", 0.5304, 0.5642, 0.9038], ["O", 0.5738, 0.063, 0.8348], ["La", 0.8997, 0.1729, 0.7532], ["La", 0.9909, 0.7402, 0.6774], ["O", 0.7348, 0.8963, 0.8782], ["O", 0.7471, 0.9639, 0.7196], ["La", 0.9704, 0.6369, 0.8561], ["O", 0.7111, 0.8644, 0.6456], ["O", 0.4919, 0.5969, 0.7358], ["O", 0.823, 0.447, 0.8939], ["O", 0.136, 0.3454, 0.9605], ["Be", 0.7214, 0.2328, 0.9448], ["O", 0.3123, 0.1202, 0.6442], ["O", 0.0554, 0.1729, 0.7148], ["Be", 0.4151, 0.5885, 0.6609], ["O", 0.8117, 0.161, 0.6416], ["La", 0.4405, 0.1242, 0.74], ["O", 0.6828, 0.0484, 0.7793], ["O", 0.5527, 0.6777, 0.6795], ["O", 0.7003, 0.3277, 0.6453], ["O", 0.9187, 0.986, 0.7887], ["Be", 0.9375, 0.2627, 0.8481], ["Be", 0.8675, 0.0777, 0.8836], ["N", 0.3107, 0.4671, 0.6895], ["O", 0.777, 0.6238, 0.9586], ["La", 0.2765, 0.3744, 0.74], ["La", 0.6159, 0.589, 0.8299], ["O", 0.0271, 0.9887, 0.6438], ["O", 0.8364, 0.265, 0.6903], ["O", 0.2176, 0.2955, 0.8812], ["O", 0.0014, 0.4921, 0.9605], ["O", 0.7883, 0.4753, 0.8282], ["O", 0.1571, 0.0141, 0.6919], ["O", 0.4196, 0.1246, 0.7917], ["O", 0.6009, 0.131, 0.922], ["O", 0.3761, 0.5118, 0.918], ["La", 0.2652, 0.5308, 0.8757], ["Be", 0.5051, 0.1468, 0.9517], ["La", 0.7044, 0.5386, 0.7385], ["Be", 0.4298, 0.5676, 0.9483], ["N", 0.0738, 0.4537, 0.7439], ["Be", 0.9965, 0.349, 0.9576], ["Be", 0.2115, 0.6977, 0.6549], ["O", 0.2, 0.8385, 0.6417], ["O", 0.1508, 0.8679, 0.7781], ["Be", 0.772, 0.7771, 0.8956], ["O", 0.4266, 0.9021, 0.7335], ["O", 0.0499, 0.5649, 0.6456], ["O", 0.3442, 0.1348, 0.9575]]}, "definitions": "The barrier for holes is the channel's valence edge less the insulator's, and that for electrons is the insulator's conduction edge less the channel's. By our own rule, the glass's valence edge passes over one filled level for every 20 anions, which in oxides usually puts it 0.2 to 0.7 eV under the highest, and with nitrogen can put it further. Its conduction edge passes over up to as many empty levels that are spread over fewer than ten atoms.", "run_times": ["r²SCAN and HSE06 on the channel's crystal (4 atoms): 11 s on 16 vCPUs (Intel Xeon).", "melt, quench and vibrations of the glass with PET-MAD, 6 runs (118 atoms): 1,017 to 1,913 s each on 4 vCPUs (AMD EPYC, Intel Xeon).", "r²SCAN relaxation of the glass in the DFT code, 6 runs (118 atoms): 192 to 790 s each on 16 vCPUs (AMD EPYC, Intel Xeon).", "levels of the glass in the DFT code, once with HSE06 and twice with dielectric-dependent PBE0, 6 runs (118 atoms): 216 to 395 s each on 16 vCPUs (AMD EPYC, Intel Xeon).", "melt and quench of the insulator on the channel with PET-MAD, 10 runs (301 atoms): 750 to 2,170 s each on 16 vCPUs (AMD EPYC, Intel Xeon).", "r²SCAN relaxation of the stack in the DFT code, 10 runs (391 atoms): 477 to 1,384 s each on 16 vCPUs (AMD EPYC, Intel Xeon)."]}